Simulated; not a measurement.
{"formula": "Y2NiPdAl4", "space_group": "Amm2", "property": "plasma frequency and Fermi velocity", "method": {"name": "r²SCAN", "program": "The DFT code and BoltzTraP2 26.3.1", "known_error": "In our tests on 28 metals, its plasma frequencies missed the measured ones by 13% in the median and were mostly too high, most of all in the magnets Fe and FeSn, at 1.7 and 2.6 times the measured."}, "notes": ["BoltzTraP2 interpolated the bands from 630 irreducible k-points. The sums over the Fermi surface are at 300 K, without spin–orbit coupling. The plasma frequency is Drude's, unscreened. All electrons are taken to have one mean free path λ, which isn't calculated. Correlations that make electrons heavier are left out."], "structure": {"cell": {"a": 6.92, "b": 4.129, "c": 10.339}, "sites": [["Y", "2a", 0, 0, 0], ["Y", "2b", 0.5, 0, 0.1246], ["Ni", "2a", 0, 0, 0.2745], ["Pd", "2b", 0.5, 0, 0.8467], ["Al", "4c", 0.1883, 0, 0.7168], ["Al", "4c", 0.2956, 0, 0.4038]], "relaxed_in": "r²SCAN", "starting_structure": "a calculated one from the Open Quantum Materials Database"}, "values": {"plasma_frequency_eV": 3.78, "rms_fermi_velocity_1e5_m_per_s": 5.13, "resistivity_times_mean_free_path_1e-16_ohm_m2": 18.9, "lowest_plasma_frequency_eV": 2.7, "highest_plasma_frequency_eV": 4.72, "resistivity_times_mean_free_path_along_best_axis_1e-16_ohm_m2": 12.3, "resistivity_times_mean_free_path_along_worst_axis_1e-16_ohm_m2": 34.1}, "ground_state": {"method": "r²SCAN", "program": "dft", "energy_above_hull_meV_per_atom": 9, "magnetic_order": "none"}, "notes_on_the_results": {"notes": ["The plasma frequency is 4.72 eV along b, 3.64 along c and 2.70 along a, with a root mean square of 3.78. On their own k-mesh, these sums have 0.38 states per eV and atom at the Fermi level.", "The resistivity times λ is 12.3 × 10⁻¹⁶ Ω m² along b, 20.9 along c and 34.1 along a, with a harmonic mean of 18.9."]}, "run_times": {"this_property": ["r²SCAN single point with band energies (8 atoms, 288 k-points, bands at 102 k-points): 24 s on 4 vCPUs (AMD EPYC).", "r²SCAN single point with band energies, 4 runs (8 atoms, 288 k-points): from 8 s (bands at 261 k-points) to 15 s (bands at 320 k-points) on 16 vCPUs (AMD EPYC), summing to 51 s.", "BoltzTraP2, band interpolation and Boltzmann transport, 3 runs (8 atoms, 4 bands): from 4 s (261 irreducible k-points) to 6 s (630 irreducible k-points) on 4 vCPUs (AMD EPYC), summing to 16 s.", "Together these used 16 vCPU-minutes."]}}